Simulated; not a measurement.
{"material": "Al₃Sc(111) on NbB(111) (CrB structure)", "family": "metal films on borides", "design": {"metal": "Al3Sc(111)", "substrate": "NbB(111)"}, "interface": "Al₃Sc(111) on NbB(111) (CrB structure)", "metal_structure": "L1₂", "model": "A clean film on a clean face, at 0 K. It is strained to a common cell with at least six of its atoms to a layer, and never to a smaller one or a multiple of that, even where the two lattices match, so it usually meets the face at many different sites. The work of adhesion is the work to part them, or twice the metal's surface energy if that is less. The contact angle follows from it by the Young–Dupré equation.", "method": "r²SCAN+rVV10 with PAW at 450 eV, in the DFT code. The learned potential PET-MAD searched for the face's reconstruction and the film's placing, and DFT relaxed the lowest that it found, with the ceramic's lower half held and the film's outer layers rigid. There is no dipole correction. Each material's crystal and surface energy, and an insulator's band edges, were calculated once beforehand, and aren't among this design's timed runs.", "check_against_measurements": {"summary": "The work of adhesion was compared with published wetting, mostly read at second hand (Samsonov 1973, Passerone 2006 and 2007, and others). Nearly all is of liquid drops, whose works were divided by 0.78, the median ratio of the liquids' measured tensions to the calculated surface energies. On 18 pairs, changes were 1.21 J/m² off, against 1.36 for predicting none. All 18 were calculated to wet fully, though 13 were measured at over 90°, perhaps on oxidised faces. Each value is then twice the metal's surface energy, whatever the substrate. With one disputed pair, Cu on TiB₂, the method is no better than predicting no change. The height is unchecked. Those pairs are all on TiB₂, ZrB₂ and HfB₂, so the other borides are unchecked, as are films of Sb, Bi and compounds.", "properties": {"work of adhesion": {"bar": "missed, with an error in a change of 1.21 J/m² where at most 0.45 was allowed, and 55% of signs right where 80% were needed", "least_change_taken_as_resolved": "1.3 J/m²"}}}, "warnings": ["The film is perfectly ordered, and none of its elements is let gather at a face. Its contact angle is only formal."], "caution": "Some of these results are doubtful; see the notes after them.", "work_of_adhesion_J_per_m2": 3.0, "work_to_part_J_per_m2": 3.24, "work_to_part_before_sides_relax_J_per_m2": 3.76, "work_to_part_by_PET_MAD_J_per_m2": 3.09, "given_back_as_sides_relax_J_per_m2": {"film": 0.33, "ceramic": 0.18}, "contact_angle_degrees": 0, "metal_surface_energy_J_per_m2": 1.5, "ceramic_surface_energy_mean_of_both_faces_J_per_m2": 3.44, "first_layer_above_highest_ceramic_atom_angstrom": 1.89, "first_layer_to_nearest_ceramic_atom": {"Al–B": {"least_angstrom": 2.12, "mean_angstrom": 2.59, "film_atoms": 15, "film_atoms_near_the_least": 7, "near_means_within_angstrom": 0.35}, "Al–Nb": {"least_angstrom": 2.62, "mean_angstrom": 2.76, "film_atoms": 15, "film_atoms_near_the_least": 14, "near_means_within_angstrom": 0.35}, "Sc–B": {"least_angstrom": 2.46, "mean_angstrom": 2.67, "film_atoms": 5, "film_atoms_near_the_least": 4, "near_means_within_angstrom": 0.35}, "Sc–Nb": {"least_angstrom": 2.68, "mean_angstrom": 2.91, "film_atoms": 5, "film_atoms_near_the_least": 4, "near_means_within_angstrom": 0.35}}, "in_the_top_angstrom_of_a_cell_of_the_bare_face": "2 B and 2 Nb", "area_angstrom2": 144.2, "film_principal_strains": [0.0268, -0.0256], "angle_as_laid_between_film_shortest_in_plane_bond_and_face_shortest_repeat_degrees": 9.0, "k_mesh": [5, 1, 1], "crystals": ["NbB is indexed in Cmcm, with a = 3.293 Å, b = 8.729 Å, c = 3.163 Å, as DFT relaxed it. It started from the Crystallography Open Database's entry 1511254, which PET-MAD relaxed first.", "Al₃Sc is indexed in Pm-3m, with a = 4.079 Å, as DFT relaxed it. It started from the Materials Project's entry mp-2121, which PET-MAD relaxed first."], "structure_relaxed_by_PET_MAD": {"cell_angstrom": [[-3.503, 4.416, 0.0], [-18.644, -17.662, 0.0], [0.0, 0.0, 27.535]], "elements": ["B", "B", "B", "B", "B", "B", "B", "Nb", "Nb", "Nb", "Nb", "Nb", "Nb", "Nb", "Nb", "Nb", "Nb", "Nb", "Nb", "Nb", "Nb", "B", "B", "B", "B", "B", "B", "B", "B", "B", "B", "B", "B", "B", "B", "Nb", "Nb", "Nb", "Nb", "Nb", "Nb", "Nb", "Nb", "Nb", "Nb", "Nb", "Nb", "Nb", "Nb", "B", "B", "B", "B", "B", "B", "B", "B", "B", "B", "B", "B", "B", "B", "Nb", "Nb", "Nb", "Nb", "Nb", "Nb", "Nb", "Nb", "Nb", "Nb", "Nb", "Nb", "Nb", "Nb", "B", "B", "B", "B", "B", "B", "B", "B", "B", "B", "B", "B", "B", "B", "Nb", "Nb", "Nb", "Nb", "Nb", "Nb", "Nb", "Nb", "Nb", "Nb", "Nb", "Nb", "Nb", "Nb", "B", "B", "B", "B", "B", "B", "B", "Al", "Al", "Al", "Al", "Al", "Al", "Al", "Al", "Al", "Al", "Al", "Al", "Al", "Al", "Al", "Sc", "Sc", "Sc", "Sc", "Sc", "Al", "Al", "Al", "Al", "Al", "Al", "Al", "Al", "Al", "Al", "Al", "Al", "Al", "Al", "Al", "Sc", "Sc", "Sc", "Sc", "Sc", "Al", "Al", "Al", "Al", "Al", "Al", "Al", "Al", "Al", "Al", "Al", "Al", "Al", "Al", "Al", "Sc", "Sc", "Sc", "Sc", "Sc", "Al", "Al", "Al", "Al", "Al", "Al", "Al", "Al", "Al", "Al", "Al", "Al", "Al", "Al", "Al", "Sc", "Sc", "Sc", "Sc", "Sc"], "positions_angstrom": [[-17.407, -13.725, 5.5], [-11.58, -9.309, 5.5], [-16.245, -9.309, 5.5], [-5.752, -4.894, 5.5], [-10.417, -4.894, 5.5], [-3.428, 3.938, 5.5], [-4.59, -0.478, 5.5], [-17.474, -11.354, 5.596], [-11.647, -6.939, 5.596], [-12.809, -11.354, 5.596], [-5.82, -2.523, 5.596], [-10.485, -2.523, 5.596], [-18.637, -15.77, 5.596], [-4.657, 1.892, 5.596], [-19.778, -13.094, 6.088], [-13.951, -8.679, 6.088], [-15.113, -13.094, 6.088], [-8.124, -4.263, 6.088], [-9.286, -8.679, 6.088], [-2.296, 0.152, 6.088], [-6.961, 0.152, 6.088], [-16.417, -15.121, 6.096], [-14.093, -6.29, 6.096], [-15.255, -10.705, 6.096], [-8.265, -1.874, 6.096], [-9.428, -6.29, 6.096], [-2.438, 2.542, 6.096], [-3.6, -1.874, 6.096], [-17.387, -16.01, 7.583], [-15.062, -7.179, 7.583], [-16.225, -11.595, 7.583], [-9.235, -2.763, 7.583], [-10.397, -7.179, 7.583], [-3.408, 1.652, 7.583], [-4.57, -2.763, 7.583], [-17.506, -13.614, 7.799], [-11.679, -9.198, 7.799], [-16.344, -9.198, 7.799], [-5.852, -4.783, 7.799], [-10.517, -4.783, 7.799], [-3.527, 4.048, 7.799], [-4.69, -0.367, 7.799], [-18.634, -10.959, 8.24], [-12.807, -6.543, 8.24], [-13.969, -10.959, 8.24], [-6.98, -2.128, 8.24], [-8.142, -6.543, 8.24], [-19.797, -15.374, 8.24], [-2.315, -2.128, 8.24], [-19.926, -12.98, 8.431], [-14.098, -8.564, 8.431], [-15.261, -12.98, 8.431], [-8.271, -4.148, 8.431], [-9.433, -8.564, 8.431], [-2.444, 0.267, 8.431], [-7.109, 0.267, 8.431], [-16.215, -13.879, 9.841], [-10.385, -9.444, 9.821], [-15.056, -9.462, 9.809], [-8.053, -0.645, 9.824], [-9.22, -5.041, 9.878], [-20.88, -13.883, 9.838], [-3.378, -0.64, 9.828], [-17.51, -15.9, 10.014], [-15.194, -7.048, 10.02], [-16.35, -11.494, 10.015], [-9.341, -2.657, 10.056], [-10.515, -7.053, 10.042], [-3.514, 1.748, 10.026], [-4.674, -2.668, 10.019], [-18.626, -13.251, 10.46], [-12.819, -8.81, 10.44], [-13.956, -13.248, 10.455], [-6.968, -4.423, 10.504], [-11.628, -4.4, 10.476], [-1.138, -0.0, 10.486], [-5.774, -0.028, 10.374], [-18.758, -10.843, 10.652], [-12.957, -6.404, 10.644], [-14.085, -10.862, 10.638], [-7.086, -2.043, 10.648], [-8.271, -6.416, 10.707], [-19.932, -15.265, 10.657], [-2.423, -2.029, 10.622], [-19.712, -11.751, 11.982], [-13.938, -7.282, 12.06], [-15.006, -11.755, 11.984], [-7.992, -2.902, 12.145], [-9.19, -7.323, 12.118], [-2.197, 1.495, 12.074], [-3.309, -2.948, 11.972], [-16.302, -13.776, 12.317], [-10.55, -9.309, 12.225], [-15.212, -9.386, 12.132], [-8.101, -0.541, 12.217], [-9.358, -4.931, 12.373], [-21.062, -13.767, 12.254], [-3.456, -0.596, 12.271], [-17.484, -11.12, 12.661], [-11.712, -6.694, 12.652], [-12.822, -11.051, 12.722], [-5.726, -2.311, 12.6], [-10.444, -2.259, 12.699], [-18.647, -15.474, 12.644], [-4.596, 2.037, 12.579], [-18.712, -13.101, 12.794], [-13.025, -8.643, 12.72], [-13.986, -13.113, 12.828], [-7.028, -4.24, 12.931], [-11.721, -4.273, 12.787], [-1.237, 0.14, 12.936], [-5.821, 0.096, 12.582], [-16.67, -6.574, 15.316], [-33.118, -18.678, 14.892], [-25.178, -12.451, 14.668], [-19.813, -11.701, 14.225], [-27.666, -17.698, 14.748], [-15.644, -4.185, 14.699], [-28.719, -20.68, 15.208], [-23.964, -10.009, 14.918], [-18.87, -7.302, 14.182], [-26.332, -15.17, 14.862], [-13.942, -6.372, 14.522], [-30.317, -18.394, 14.878], [-22.306, -12.156, 15.024], [-21.613, -5.315, 14.941], [-24.583, -17.402, 14.717], [-15.194, -8.964, 14.996], [-31.542, -20.984, 14.754], [-23.455, -14.667, 15.1], [-21.144, -9.2, 15.019], [-29.563, -15.63, 14.839], [-16.58, -9.775, 17.338], [-14.231, -4.509, 17.183], [-24.832, -15.834, 17.269], [-22.398, -10.515, 17.316], [-30.594, -16.715, 17.316], [-15.34, -7.189, 17.4], [-31.725, -19.4, 17.251], [-23.604, -13.128, 17.335], [-21.268, -7.87, 17.431], [-25.936, -18.422, 17.239], [-17.139, -4.926, 17.348], [-30.032, -21.644, 17.293], [-21.818, -15.383, 17.304], [-19.567, -10.142, 17.298], [-27.709, -16.216, 17.239], [-18.352, -7.593, 17.26], [-12.468, -6.701, 17.212], [-26.523, -13.576, 17.302], [-20.659, -12.755, 17.287], [-28.818, -18.884, 17.344], [-13.863, -7.607, 19.679], [-30.179, -19.971, 19.679], [-22.021, -13.789, 19.679], [-19.694, -8.49, 19.679], [-27.852, -14.672, 19.679], [-18.53, -5.841, 19.679], [-31.343, -22.62, 19.679], [-23.185, -16.438, 19.679], [-20.857, -11.14, 19.679], [-29.016, -17.321, 19.679], [-16.778, -8.049, 19.679], [-33.095, -20.412, 19.679], [-24.936, -14.23, 19.679], [-22.609, -8.932, 19.679], [-27.264, -19.529, 19.679], [-15.614, -5.399, 19.679], [-31.931, -17.763, 19.679], [-23.773, -11.581, 19.679], [-17.942, -10.698, 19.679], [-26.1, -16.88, 19.679], [-16.974, -6.43, 22.035], [-33.29, -18.793, 22.035], [-25.132, -12.612, 22.035], [-19.302, -11.728, 22.035], [-27.46, -17.91, 22.035], [-15.81, -3.78, 22.035], [-28.624, -20.56, 22.035], [-23.968, -9.962, 22.035], [-18.138, -9.079, 22.035], [-26.296, -15.261, 22.035], [-14.059, -5.988, 22.035], [-30.375, -18.352, 22.035], [-22.217, -12.17, 22.035], [-19.889, -6.871, 22.035], [-24.545, -17.469, 22.035], [-15.223, -8.637, 22.035], [-31.539, -21.001, 22.035], [-23.381, -14.819, 22.035], [-21.053, -9.52, 22.035], [-29.211, -15.702, 22.035]]}, "structure_relaxed_by_DFT": {"cell_angstrom": [[-3.503, 4.416, 0.0], [-18.644, -17.662, 0.0], [0.0, 0.0, 27.535]], "elements": ["B", "B", "B", "B", "B", "B", "B", "Nb", "Nb", "Nb", "Nb", "Nb", "Nb", "Nb", "Nb", "Nb", "Nb", "Nb", "Nb", "Nb", "Nb", "B", "B", "B", "B", "B", "B", "B", "B", "B", "B", "B", "B", "B", "B", "Nb", "Nb", "Nb", "Nb", "Nb", "Nb", "Nb", "Nb", "Nb", "Nb", "Nb", "Nb", "Nb", "Nb", "B", "B", "B", "B", "B", "B", "B", "B", "B", "B", "B", "B", "B", "B", "Nb", "Nb", "Nb", "Nb", "Nb", "Nb", "Nb", "Nb", "Nb", "Nb", "Nb", "Nb", "Nb", "Nb", "B", "B", "B", "B", "B", "B", "B", "B", "B", "B", "B", "B", "B", "B", "Nb", "Nb", "Nb", "Nb", "Nb", "Nb", "Nb", "Nb", "Nb", "Nb", "Nb", "Nb", "Nb", "Nb", "B", "B", "B", "B", "B", "B", "B", "Al", "Al", "Al", "Al", "Al", "Al", "Al", "Al", "Al", "Al", "Al", "Al", "Al", "Al", "Al", "Sc", "Sc", "Sc", "Sc", "Sc", "Al", "Al", "Al", "Al", "Al", "Al", "Al", "Al", "Al", "Al", "Al", "Al", "Al", "Al", "Al", "Sc", "Sc", "Sc", "Sc", "Sc", "Al", "Al", "Al", "Al", "Al", "Al", "Al", "Al", "Al", "Al", "Al", "Al", "Al", "Al", "Al", "Sc", "Sc", "Sc", "Sc", "Sc", "Al", "Al", "Al", "Al", "Al", "Al", "Al", "Al", "Al", "Al", "Al", "Al", "Al", "Al", "Al", "Sc", "Sc", "Sc", "Sc", "Sc"], "positions_angstrom": [[-17.407, -13.725, 5.5], [-11.58, -9.309, 5.5], [-16.245, -9.309, 5.5], [-5.752, -4.894, 5.5], [-10.417, -4.894, 5.5], [-3.428, 3.938, 5.5], [-4.59, -0.478, 5.5], [-17.474, -11.354, 5.596], [-11.647, -6.939, 5.596], [-12.809, -11.354, 5.596], [-5.82, -2.523, 5.596], [-10.485, -2.523, 5.596], [-18.637, -15.77, 5.596], [-4.657, 1.892, 5.596], [-19.778, -13.094, 6.088], [-13.951, -8.679, 6.088], [-15.113, -13.094, 6.088], [-8.124, -4.263, 6.088], [-9.286, -8.679, 6.088], [-2.296, 0.152, 6.088], [-6.961, 0.152, 6.088], [-16.417, -15.121, 6.096], [-14.093, -6.29, 6.096], [-15.255, -10.705, 6.096], [-8.265, -1.874, 6.096], [-9.428, -6.29, 6.096], [-2.438, 2.542, 6.096], [-3.6, -1.874, 6.096], [-17.387, -16.01, 7.583], [-15.062, -7.179, 7.583], [-16.225, -11.595, 7.583], [-9.235, -2.763, 7.583], [-10.397, -7.179, 7.583], [-3.408, 1.652, 7.583], [-4.57, -2.763, 7.583], [-17.506, -13.614, 7.799], [-11.679, -9.198, 7.799], [-16.344, -9.198, 7.799], [-5.852, -4.783, 7.799], [-10.517, -4.783, 7.799], [-3.527, 4.048, 7.799], [-4.69, -0.367, 7.799], [-18.634, -10.959, 8.24], [-12.807, -6.543, 8.24], [-13.969, -10.959, 8.24], [-6.98, -2.128, 8.24], [-8.142, -6.543, 8.24], [-19.797, -15.374, 8.24], [-2.315, -2.128, 8.24], [-19.926, -12.98, 8.431], [-14.098, -8.564, 8.431], [-15.261, -12.98, 8.431], [-8.271, -4.148, 8.431], [-9.433, -8.564, 8.431], [-2.444, 0.267, 8.431], [-7.109, 0.267, 8.431], [-16.221, -13.868, 9.834], [-10.392, -9.431, 9.815], [-15.059, -9.45, 9.788], [-8.051, -0.635, 9.809], [-9.229, -5.037, 9.864], [-20.886, -13.871, 9.825], [-3.379, -0.63, 9.819], [-17.517, -15.886, 9.999], [-15.204, -7.036, 9.998], [-16.361, -11.489, 9.992], [-9.342, -2.647, 10.038], [-10.528, -7.041, 10.037], [-3.521, 1.759, 10.01], [-4.672, -2.659, 9.994], [-18.647, -13.219, 10.44], [-12.833, -8.773, 10.447], [-13.973, -13.222, 10.431], [-6.98, -4.4, 10.475], [-11.648, -4.38, 10.464], [-1.146, 0.03, 10.46], [-5.78, -0.007, 10.361], [-18.768, -10.813, 10.626], [-12.973, -6.375, 10.638], [-14.102, -10.831, 10.616], [-7.087, -2.02, 10.624], [-8.285, -6.396, 10.687], [-19.937, -15.236, 10.635], [-2.431, -2.005, 10.613], [-19.72, -11.728, 11.97], [-13.981, -7.25, 12.069], [-15.028, -11.735, 11.965], [-7.992, -2.884, 12.126], [-9.198, -7.3, 12.118], [-2.202, 1.518, 12.054], [-3.344, -2.934, 11.978], [-16.313, -13.758, 12.296], [-10.575, -9.273, 12.211], [-15.232, -9.358, 12.088], [-8.104, -0.534, 12.175], [-9.341, -4.913, 12.355], [-21.057, -13.752, 12.238], [-3.456, -0.573, 12.243], [-17.482, -11.09, 12.592], [-11.726, -6.663, 12.634], [-12.834, -11.017, 12.656], [-5.716, -2.286, 12.542], [-10.443, -2.235, 12.632], [-18.643, -15.449, 12.59], [-4.611, 2.048, 12.557], [-18.714, -13.069, 12.768], [-13.08, -8.622, 12.755], [-13.999, -13.085, 12.795], [-7.008, -4.221, 12.899], [-11.704, -4.259, 12.766], [-1.231, 0.169, 12.893], [-5.834, 0.106, 12.556], [-16.643, -6.575, 15.262], [-33.087, -18.657, 14.864], [-25.163, -12.445, 14.642], [-19.8, -11.66, 14.207], [-27.64, -17.711, 14.711], [-15.596, -4.145, 14.696], [-28.683, -20.674, 15.128], [-23.97, -10.008, 14.879], [-18.894, -7.276, 14.165], [-26.303, -15.178, 14.793], [-13.964, -6.324, 14.504], [-30.301, -18.391, 14.849], [-22.299, -12.162, 14.958], [-21.603, -5.27, 14.876], [-24.546, -17.424, 14.672], [-15.138, -8.956, 14.912], [-31.524, -20.995, 14.724], [-23.454, -14.671, 15.057], [-21.174, -9.194, 14.979], [-29.512, -15.621, 14.816], [-16.573, -9.787, 17.284], [-14.233, -4.498, 17.162], [-24.832, -15.833, 17.239], [-22.403, -10.538, 17.278], [-30.596, -16.71, 17.28], [-15.34, -7.198, 17.367], [-31.72, -19.415, 17.234], [-23.601, -13.146, 17.311], [-21.254, -7.914, 17.422], [-25.95, -18.441, 17.233], [-17.135, -4.927, 17.316], [-30.021, -21.649, 17.24], [-21.83, -15.405, 17.272], [-19.55, -10.152, 17.245], [-27.719, -16.221, 17.21], [-18.336, -7.6, 17.186], [-12.468, -6.706, 17.118], [-26.539, -13.595, 17.237], [-20.652, -12.771, 17.21], [-28.821, -18.888, 17.277], [-13.865, -7.615, 19.631], [-30.182, -19.978, 19.631], [-22.023, -13.797, 19.631], [-19.696, -8.498, 19.631], [-27.854, -14.68, 19.631], [-18.532, -5.848, 19.631], [-31.345, -22.628, 19.631], [-23.187, -16.446, 19.631], [-20.859, -11.147, 19.631], [-29.018, -17.329, 19.631], [-16.78, -8.056, 19.631], [-33.097, -20.42, 19.631], [-24.938, -14.238, 19.631], [-22.611, -8.94, 19.631], [-27.266, -19.537, 19.631], [-15.616, -5.407, 19.631], [-31.933, -17.771, 19.631], [-23.775, -11.589, 19.631], [-17.944, -10.706, 19.631], [-26.102, -16.888, 19.631], [-16.976, -6.437, 21.986], [-33.292, -18.801, 21.986], [-25.134, -12.619, 21.986], [-19.304, -11.736, 21.986], [-27.462, -17.918, 21.986], [-15.812, -3.788, 21.986], [-28.626, -20.567, 21.986], [-23.97, -9.97, 21.986], [-18.14, -9.087, 21.986], [-26.298, -15.268, 21.986], [-14.061, -5.996, 21.986], [-30.377, -18.36, 21.986], [-22.219, -12.178, 21.986], [-19.891, -6.879, 21.986], [-24.547, -17.476, 21.986], [-15.225, -8.645, 21.986], [-31.541, -21.009, 21.986], [-23.383, -14.827, 21.986], [-21.055, -9.528, 21.986], [-29.214, -15.71, 21.986]]}, "work_of_adhesion_is_capped": "The calculated work to part is larger than the metal's own work of cohesion, so the work of adhesion is the latter. The work to part is the interface's, and a margin of under about 0.1 J/m² doesn't settle which would break first.", "notes_on_the_results": {"warnings": ["The first layer's atoms have moved sideways against one another by 0.7 Å in rms, so that layer has turned or rearranged under the rest of the film, and the results are for that structure. In PET-MAD this placing takes 3.09 J/m² to part, against a median of 3.04 for all 16."]}, "run_times": ["search of a film's placings with PET-MAD (192 atoms): 113 s on 16 vCPUs (Intel Xeon).", "r²SCAN+rVV10 relaxation of a slab, 5 runs (80 to 192 atoms): 85 to 532 s each on 16 vCPUs (Intel Xeon)."]}